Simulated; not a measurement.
{"formula": "LaTe3", "space_group": "Cmcm", "property": "the elastic constants, and the bulk, shear and Young's moduli, in a hybrid", "method": {"name": "small strains in a hybrid, starting from the crystal as relaxed in r²SCAN0", "program": "dft", "run_in": "r²SCAN0", "as_run": ["The DFT code strained the relaxed crystal in r²SCAN0. Its stresses are corrected for a coarse k-mesh by runs of r²SCAN. r²SCAN has next to no gap there, so a second coarse mesh checks that correction. With unscreened exchange a metal's shear constants may be further off."], "by_quantity": ["bulk modulus: r²SCAN0, Hill's mean"], "in_general": "The crystal is strained slightly along each independent direction, in the hybrid that relaxed it and its own magnetic order. Each cell's atoms are relaxed on a coarse k-mesh, and r²SCAN's change of stress on a fine one corrects for that, except in a magnetic or correlated insulator, or where a strain nearly closes r²SCAN's gap. The moduli are Hill's means at 0 K. The DFT code relaxes the crystal and each strained cell's atoms, and gives the stresses. Our own scripts combine them and fit the constants.", "caveats": ["Those differ slightly, which adds to the error of any difference between the runs, and can by itself fail a check."]}, "notes": ["The DFT code strained the relaxed crystal in r²SCAN0. Its stresses are corrected for a coarse k-mesh by runs of r²SCAN. r²SCAN has next to no gap there, so a second coarse mesh checks that correction. With unscreened exchange a metal's shear constants may be further off."], "caution": "Some of these results are doubtful; see the notes after them.", "structure": {"cell": {"a": 4.431, "b": 27.042, "c": 4.398}, "sites": [["La", "4c", 0, 0.1702, 0.25], ["Te", "4c", 0, 0.295, 0.25], ["Te", "4c", 0, 0.574, 0.25], ["Te", "4c", 0, 0.9265, 0.25]], "relaxed_in": "r²SCAN0", "starting_structure": "a calculated one from the Materials Project"}, "values": {"bulk_modulus_in_GPa": 35, "shear_modulus_in_GPa": 21, "Young's_modulus_in_GPa": 53}, "notes_on_the_results": {"notes": ["Elastic constants in GPa (atoms relaxed under strains of about 2%, x along a and y in the plane of a and b): C₁₁ = 98.9, C₁₂ = 8.3, C₁₃ = 55.1, C₂₂ = 36.3, C₂₃ = 6.4, C₃₃ = 99.9, C₄₄ = 10.5, C₅₅ = 53.2, C₆₆ = 10.4.", "A polycrystal, by Hill's mean: bulk modulus 34.7 GPa, shear modulus 21.2 GPa, Young's modulus 52.9 GPa, Poisson's ratio 0.25. The crystal is so anisotropic that the mean is only a rough guide, since Reuss's and Voigt's bounds put the bulk modulus between 27.8 and 41.6 GPa and the shear modulus between 16.6 and 25.8 GPa.", "A strain moves atoms by up to 0.11 Å, so a constant may depend on the strain's size.", "With 100 k-points on the coarse mesh in place of 60, the bulk and shear moduli are 34.5 and 21.6 GPa, and single strains' stiffnesses move by up to 6%.", "Held at r²SCAN0's lattice and not its own, and with its atoms relaxed, r²SCAN gives a bulk modulus of 36.7 GPa and a shear modulus of 20.3 GPa."], "on_the_method": {"caveats": ["With 100 k-points on the coarse mesh in place of 60, the bulk and shear moduli are 34.5 and 21.6 GPa, and single strains' stiffnesses move by up to 6%."]}}, "run_times": {"this_calculation": ["r²SCAN relaxation in a fixed cell for the elastic constants, 7 runs (8 atoms, 3,600 k-points): from 2.8 min (4 steps) to 13 min (6 steps) on 16 vCPUs, summing to 53 min.", "r²SCAN0 relaxation in a fixed cell for the elastic constants, 6 runs (8 atoms, 60 k-points): from 5.0 min (3 steps) to 14 min (5 steps) on 16 vCPUs, summing to 50 min.", "r²SCAN single point for the elastic constants, 12 runs (8 atoms): from 8 s (60 k-points) to 15 s (100 k-points) on 4 vCPUs (Intel Xeon), summing to 2.4 min.", "r²SCAN single point for the elastic constants, 6 runs (8 atoms, 3,600 k-points): 65 s to 3.8 min each on 16 vCPUs, summing to 12 min.", "r²SCAN0 single point for the elastic constants, 3 runs (8 atoms, 100 k-points): 2.6 to 5.0 min each on 32 vCPUs (Intel Xeon), summing to 11 min.", "r²SCAN0 single point for the elastic constants, 3 runs (8 atoms, 100 k-points): 5.6 to 9.5 min each on 16 vCPUs, summing to 22 min.", "Together these used 43 vCPU-hours."]}}